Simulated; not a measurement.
{"formula": "Nb2CAs", "space_group": "P6_3/mmc", "property": "relaxed structure and ground state", "method": {"name": "SCAN", "program": "VASP 6.6.1", "in_general": "The crystal is relaxed with density functional theory in VASP, a plane-wave PAW code, using SCAN, a meta-GGA functional, with spin. DFT starts from a learned potential's guess (PET-MAD or PET-OMat) where that lies near the starting structure, and from the starting structure too where the guess goes far. A few collinear magnetic orders are tried wherever a moment survives, and the relaxation keeps the starting symmetry unless such an order lowers it. All this is at 0 K, for perfectly ordered crystals, without zero-point energy, spin–orbit coupling, a Hubbard U or long-range dispersion forces. VASP gives the energies, forces and stresses, and our own optimiser moves the atoms and the cell, with the stress corrected for the finite cutoff."}, "values": {"volume_Å3_per_atom": 14.26, "density_g_per_cm3": 7.94, "formation_energy_eV_per_atom": -0.72, "band_gap_eV": 0.0, "magnetic_order": "none"}, "structure": {"cell": {"a": 3.327, "c": 11.898}, "sites": [["Nb", "4f", "1/3", "2/3", 0.5944], ["C", "2a", 0, 0, 0], ["As", "2c", "1/3", "2/3", 0.25]], "relaxed_in": "SCAN", "starting_structure": "a calculated one from the Materials Project", "before_relaxation": {"space_group": "P6_3/mmc", "cell": {"a": 3.357, "c": 11.932}, "sites": [["Nb", "4f", "1/3", "2/3", 0.5947], ["C", "2a", 0, 0, 0], ["As", "2c", "1/3", "2/3", 0.25]]}}, "notes_on_the_results": {"notes": ["Relaxed Nb₂CAs: space group P6_3/mmc, 8 atoms in the primitive cell, 14.26 Å³ per atom, 7.94 g/cm³", "Neighbours: Nb has 3 C at 2.23 Å, 3 As at 2.67 Å and 9 Nb (3 at 2.96 and 6 at 3.33 Å) [NbC₃As₃ octahedron, angles 77 to 97°]. C has 6 Nb at 2.23 Å. As has 6 Nb at 2.67 Å.", "Formation energy: −0.720 eV per atom, from bcc Nb (space group Im-3m), graphite (space group P6_3/mmc) and grey As (space group R-3m).", "Magnetism: no moments. No lower state came from starting with parallel spins.", "Band gap (SCAN): none, so it is a metal. The density of states at the Fermi level, averaged over about 0.1 eV, is 0.34 per eV per atom."]}, "run_times": {"this_calculation": ["VASP, SCAN single point, 4 runs (8 atoms): from 2.0 min (300 k-points, light settings) to 7.0 min (72 k-points, spin-polarised, light settings) on 4 vCPUs (AMD EPYC), summing to 20 min.", "The learned potential PET-OMat, finite-difference Hessian to precondition DFT's relaxation, 2 runs (8 atoms): 7 to 11 s each on 4 vCPUs (AMD EPYC).", "VASP, SCAN relaxation (8 atoms, 243 k-points, 3 steps): 7.1 min on 4 vCPUs (AMD EPYC).", "VASP, SCAN relaxation (8 atoms, 576 k-points, 3 steps): 3.4 min on 16 vCPUs (AMD EPYC).", "VASP, SCAN single point with band energies (8 atoms, 576 k-points, bands at 108 k-points): 3.7 min on 16 vCPUs (AMD EPYC).", "Together these used 3.7 vCPU-hours."]}}